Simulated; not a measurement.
{"formula": "Bi2Se", "space_group": "P-3m1", "property": "plasma frequency and Fermi velocity", "method": {"name": "r²SCAN+rVV10", "program": "The DFT code and BoltzTraP2 26.3.1", "known_error": "In our tests on 28 metals, its plasma frequencies missed the measured ones by 13% in the median and were mostly too high, most of all in the magnets Fe and FeSn, at 1.7 and 2.6 times the measured."}, "notes": ["BoltzTraP2 interpolated the bands from 1106 irreducible k-points. The sums over the Fermi surface are at 300 K, without spin–orbit coupling. The plasma frequency is Drude's, unscreened. All electrons are taken to have one mean free path λ, which isn't calculated. Correlations that make electrons heavier are left out."], "caution": "The crystal's structure or ground state is in some doubt; see the notes after the results.", "structure": {"cell": {"a": 4.219, "c": 24.126}, "sites": [["Bi", "2c", 0, 0, 0.1301], ["Bi", "2d", "1/3", "2/3", 0.054], ["Bi", "2d", "1/3", "2/3", 0.2937], ["Bi", "2d", "1/3", "2/3", 0.5378], ["Se", "2c", 0, 0, 0.3616], ["Se", "2d", "1/3", "2/3", 0.7774]], "relaxed_in": "r²SCAN+rVV10", "starting_structure": "a calculated one from the Materials Project"}, "values": {"plasma_frequency_eV": 3.02, "rms_fermi_velocity_1e5_m_per_s": 4.78, "resistivity_times_mean_free_path_1e-16_ohm_m2": 27.6, "lowest_plasma_frequency_eV": 2.33, "highest_plasma_frequency_eV": 3.31, "resistivity_times_mean_free_path_along_best_axis_1e-16_ohm_m2": 23.1, "resistivity_times_mean_free_path_along_worst_axis_1e-16_ohm_m2": 45.7}, "ground_state": {"method": "r²SCAN+rVV10", "program": "dft", "energy_above_hull_meV_per_atom": 58, "magnetic_order": "none"}, "notes_on_the_results": {"notes": ["The plasma frequency is 3.31 eV in the ab plane and 2.33 along c, with a root mean square of 3.02. On their own k-mesh, these sums have 0.47 states per eV and atom at the Fermi level.", "The resistivity times λ is 23.1 × 10⁻¹⁶ Ω m² in the ab plane and 45.7 along c, with a harmonic mean of 27.6.", "The remaining notes are on the crystal's structure and ground state.", "Learned potentials relaxed some other structures of this formula and put them higher, and DFT didn't calculate them, so one may still be lower."]}, "run_times": {"this_property": ["r²SCAN+rVV10 single point with band energies, 9 runs (12 atoms, 200 k-points): from 10 s (bands at 32 k-points) to 58 s (bands at 1,106 k-points) on 16 vCPUs (AMD EPYC), summing to 4.5 min.", "BoltzTraP2, band interpolation and Boltzmann transport, 5 runs (12 atoms, 8 bands): from 2 s (32 irreducible k-points) to 10 s (1,106 irreducible k-points) on 4 vCPUs (AMD EPYC), summing to 23 s.", "Together these used 73 vCPU-minutes."]}}